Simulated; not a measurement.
{"formula": "Cu9Zn2Ga", "space_group": "P4/mmm", "property": "relaxed structure and formation energy", "method": {"name": "r²SCAN", "program": "dft", "known_error": "On alloys and other crystals with few anions or none in our tests, it missed measured formation enthalpies by 0.05 eV per atom and volumes by 1.5% on average. Its competing phases and elements may have used any of our builds. Put on one zero, their energies agreed within 0.13 meV per atom in nine of ten, but about one magnetic run in fifty ended in another state."}, "notes": ["A learned potential took the relaxation's first steps, and DFT finished it. No distortion of lower symmetry was looked for, except any that an order of spins or orbitals brings, so the crystal may be unstable against one.", "The hull is built from a list of measured and predicted phases of these elements, in the same method. Most of those were relaxed by a learned potential and then loosely by DFT, which in a few left the potential's cell as it was.", "In our tests the cohesive energies of 22 transition metals missed by 0.4 eV per atom on average, and a compound carries its elements' errors in proportion.", "The states at the Fermi level are averaged over about 0.1 eV.", "A label such as Cu1 counts that element's sites, in the structure's order.", "The formation energy is relative to fcc Cu, hcp Zn and α-Ga.", "Our list of phases has no other structure of this formula, so none was compared."], "structure": {"cell": {"a": 3.645, "c": 10.83}, "sites": [["Cu", "1a", 0, 0, 0], ["Cu", "2e", 0, 0.5, 0.5], ["Cu", "2g", 0, 0, 0.334], ["Cu", "4i", 0, 0.5, 0.1676], ["Zn", "2h", 0.5, 0.5, 0.3345], ["Ga", "1c", 0.5, 0.5, 0]], "relaxed_in": "r²SCAN", "before_relaxation": {"source": "a calculated one from the Alexandria database", "space_group": "P4/mmm", "cell": {"a": 3.677, "c": 11.093}, "sites": [["Cu", "1a", 0, 0, 0], ["Cu", "2e", 0, 0.5, 0.5], ["Cu", "2g", 0, 0, 0.3334], ["Cu", "4i", 0, 0.5, 0.1669], ["Zn", "2h", 0.5, 0.5, 0.3335], ["Ga", "1c", 0.5, 0.5, 0]]}}, "values": {"formation_energy_eV_per_atom": -0.082, "energy_above_hull_meV_per_atom": 5, "cohesive_energy_eV_per_atom": 3.48, "band_gap_eV": 0.0, "states_at_fermi_level_per_eV_per_atom": 0.27, "unenhanced_sommerfeld_coefficient_mJ_per_K2_per_mol_of_atoms": 0.64, "density_g_per_cm3": 8.91, "volume_Å3_per_atom": 11.99, "magnetic_order": "none", "dimensions_of_bonding": 3, "is_polar": false, "nearest_neighbours_Å": {"Cu–Cu": 2.56, "Cu–Zn": 2.56, "Cu–Ga": 2.57}, "neighbours": {"Cu1": "8 Cu at 2.57 Å and 4 Ga at 2.58 Å [cuboctahedron]", "Cu2": "4 Zn at 2.56 Å and 8 Cu (4 at 2.56 and 4 at 2.58 Å) [cuboctahedron]", "Cu3": "8 Cu at 2.56 Å and 4 Zn at 2.58 Å [cuboctahedron]", "Cu4": "8 Cu (2 at 2.56, 2 at 2.57 and 4 at 2.58 Å), 2 Zn at 2.57 Å and 2 Ga at 2.57 Å [cuboctahedron]", "Zn": "12 Cu (4 at 2.56, 4 at 2.57 and 4 at 2.58 Å) [cuboctahedron]", "Ga": "12 Cu (8 at 2.57 and 4 at 2.58 Å) [cuboctahedron]"}, "shortest_distances_of_other_pairs_Å": {"Zn–Zn": 3.58, "Zn–Ga": 3.62, "Ga–Ga": 3.65}, "lowest_mixture_of_other_formulas": [{"formula": "Cu6ZnGa", "space_group": "P-6m2", "share_of_atoms": 0.667, "formation_energy_eV_per_atom": -0.092, "structure_is_from": "OQMD"}, {"formula": "Cu3Zn", "space_group": "Pm-3m", "share_of_atoms": 0.333, "formation_energy_eV_per_atom": -0.076, "structure_is_by_analogy": true}], "energy_above_that_mixture_meV_per_atom": 5}, "notes_on_the_results": {"notes": ["The relaxed crystal is itself among the listed phases, one from Alexandria.", "No lower state came from starting with parallel spins."]}, "run_times": {"relaxation_and_ground_state": ["The learned potential PET-MAD, first guess at the structure, which DFT may not use (12 atoms): 9 s on 4 vCPUs (Intel Xeon).", "r²SCAN single point, 5 runs (12 atoms): from 15 s (256 k-points, light settings) to 28 s (588 k-points) on 4 vCPUs (AMD EPYC), summing to 1.8 min.", "r²SCAN relaxation, 2 runs (12 atoms): 10 s (256 k-points, 5 steps) and 16 s (588 k-points, 6 steps) on 16 vCPUs (AMD EPYC).", "r²SCAN single point with band energies (12 atoms, 324 k-points, bands at 156 k-points): 11 s on 16 vCPUs (AMD EPYC).", "Together these used 18 vCPU-minutes."]}}